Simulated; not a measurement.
{"formula": "Pb2PdF6", "space_group": "Cmce", "property": "refractive index and optical absorption", "method": {"name": "r²SCAN by independent particles, moved to HSE06's gap, without excitons, local fields, phonons or spin–orbit coupling", "program": "dft", "known_error": "In our tests on 54 crystals with direct gaps over 1.2 eV, it missed the refractive index measured below the gap by 3% on average, while Abbe numbers were about a quarter too high, and absorption near the edge was often only half the measured."}, "notes": ["If p, d or f levels of Pb form a band edge, spin–orbit coupling mixes them, which can brighten a weak or forbidden transition, though not one that parity forbids.", "If this gap lies between the filled and the empty d levels of Pd, excitations within that shell can absorb light far below it.", "The onsets share the error of HSE06's gap. We have no test on such crystals, and in our tests on nine compounds of Pd, Pt or Ir without moments, none an oxide, fluoride or chloride, HSE06 missed the measured gap by 0.3 eV on average, either way.", "In our tests on five halides of Tl or Pb, HSE06's gap with the coupling was 0.4 to 1.0 eV narrower than the measured one.", "The remaining notes are on the crystal's structure and ground state.", "In our tests on compounds of Rh, Ir, Pd, Pt or Au with oxygen or a halogen, the gap in r²SCAN was typically 30 to 50% narrower than HSE06's, which may itself be too wide.", "With spin–orbit coupling a gap in r²SCAN is usually too narrow, so it needn't be nearer the real one than the gap without."], "caution": "Some of these results are doubtful; see the notes after them.", "structure": {"cell": {"a": 16.734, "b": 5.92, "c": 5.906}, "sites": [["Pb", "8d", 0.3378, 0, 0], ["Pd", "4a", 0, 0, 0], ["F", "8e", 0.25, 0.2395, 0.25], ["F", "16g", 0.085, 0.1648, 0.8344]], "relaxed_in": "r²SCAN", "starting_structure": "a calculated one from the Materials Project"}, "values": {"refractive_index_at_long_wavelengths": 1.77, "electronic_permittivity": 3.12, "refractive_index_at_589_nm": 1.8, "refractive_index_at_589_nm_by_polarisation": {"along a": 1.82, "along b": 1.79, "along c": 1.79}, "birefringence_at_long_wavelengths": 0.03, "birefringence_at_589_nm": 0.032, "abbe_number": 36, "onset_of_direct_absorption_at_1_per_μm_eV": 4.04, "onset_above_band_gap_eV": 0.47, "onset_of_direct_absorption_at_10_per_μm_eV": 4.19, "direct_absorption_at_589_nm_per_μm": 0, "efficiency_of_an_ideal_solar_cell_0.5_μm_thick_by_direct_absorption_percent": 0.1}, "ground_state": {"method": "r²SCAN", "program": "dft", "energy_above_hull_meV_per_atom": 0, "magnetic_order": "none"}, "notes_on_the_results": {"notes": ["Every transition is moved up by 1.78 eV, which makes the least direct gap 3.57 eV, as in HSE06. That is also its band gap.", "The transition across r²SCAN's least direct gap, at Γ, is forbidden or nearly so: its Kane energy 2|p|²/m is under 0.01 eV. No transition at that point up to 3.0 eV higher has a mean Kane energy of 1 eV.", "Direct absorption that is under 1 per μm, but can still matter in a thick piece, begins at the least direct gap of 3.57 eV.", "The polarisations' onsets lie close together: their spread, from where one reaches 1 per μm to where all do, is 0.01 eV.", "Up to 11 eV, the mean ε₂, smoothed by 0.1 eV, has 5 peaks, of which the lowest in energy and the most prominent are 0.45 at 4.2 eV, 1.2 at 5.6 eV, 6.0 at 8.4 eV and 4.0 at 10.0 eV.", "Spin–orbit coupling, which is left out, narrows the least direct gap by 0.13 eV, and may move the onsets by as much."]}, "run_times": {"this_property": ["HSE06 single point with band energies (18 atoms, 36 k-points, bands at 3 k-points): 28 s on 16 vCPUs (Intel Xeon).", "r²SCAN single point with independent-particle optics (18 atoms, 75 k-points, 158 bands, k·p interpolation between the k-points): 52 s on 4 vCPUs (Intel Xeon).", "r²SCAN single point with independent-particle optics (18 atoms, 75 k-points, 1 k-point for the optics, 38 empty bands): 20 s on 4 vCPUs (Intel Xeon).", "Together these used 12 vCPU-minutes."]}}